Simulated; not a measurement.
{"series": "HF splitting across the bonds of hydrogenated amorphous silicon, with 10% H", "what_changes": "the bond", "about": "These values are gathered from the members' own records, and the series may have further members that aren't given here. A pair of members is compared in the methods that have both. The methods disagree on it if two put it in opposite orders, each by more than any stated margin, and it's otherwise too close to tell if one is within that margin. Signs are counted likewise. A percentage is null where the mean size is within the margin. Agreement between methods doesn't show that they're right.", "quantities": [{"quantity": "the lowest top over the free gas, in eV", "methods_and_checks": ["Plane-wave PAW DFT in VASP 6.6.1, at Γ, in periodic amorphous cells with no surface, which a learned potential quenched or annealed and DFT relaxed. The learned potential PET-MAD searched the bonds, and r²SCAN+rVV10 repeated a few. The other methods are single points at its structures. A molecule H–Y splits across a bond M–X, to give M–Y and X–H. It reacts, with no second one to help it, and energies have no zero-point term. A top is a path's highest saddle, and its barrier counts from the lowest minimum found before it, inside the film. A lowest value is among the few bonds that DFT repeated, and a typical one is a mean over about three near the potential's median. Energies over the free gas include the strain of making room in a cell of fixed volume, which a surface would spare, and which can outweigh the bonds' own energies in a dense film or for a large molecule. At a metal, Y usually ends among several cations, of which M is only one and needn't be the nearest, so a film's different bonds can give much the same products. In a silicate X may have no second Si, so that the reaction there cuts no bridge between two Si. These reactions missed our thin check against measurements: the lowest energies of reaction were about 1.1 eV (530%) too low, the measured ones lay between our lowest and typical ones, and one of three orders was wrong. In small molecules all four functionals put such tops about 0.2 eV (15%) under CCSD(T)'s, so their agreement doesn't bound the error. A typical value is also unsure by about 0.2 eV (11 to 27%), from the choice of bonds. In films with a metal, a harder search moved values by up to 0.4 eV (about half their size), and a large molecule's typical ones by far more."], "members": [{"member": "Si–H", "r²SCAN+rVV10": 0.91, "r²SCAN": 1.05, "rev-vdW-DF2": 0.94, "PBE0-D3(BJ)": 1.06}, {"member": "Si–Si", "r²SCAN": 0.37, "rev-vdW-DF2": 0.19, "PBE0-D3(BJ)": 0.39}]}, {"quantity": "the barrier at the bond with the lowest top, in eV", "methods_and_checks": ["Plane-wave PAW DFT in VASP 6.6.1, at Γ, in periodic amorphous cells with no surface, which a learned potential quenched or annealed and DFT relaxed. The learned potential PET-MAD searched the bonds, and r²SCAN+rVV10 repeated a few. The other methods are single points at its structures. A molecule H–Y splits across a bond M–X, to give M–Y and X–H. It reacts, with no second one to help it, and energies have no zero-point term. A top is a path's highest saddle, and its barrier counts from the lowest minimum found before it, inside the film. A lowest value is among the few bonds that DFT repeated, and a typical one is a mean over about three near the potential's median. Energies over the free gas include the strain of making room in a cell of fixed volume, which a surface would spare, and which can outweigh the bonds' own energies in a dense film or for a large molecule. At a metal, Y usually ends among several cations, of which M is only one and needn't be the nearest, so a film's different bonds can give much the same products. In a silicate X may have no second Si, so that the reaction there cuts no bridge between two Si. These reactions missed our thin check against measurements: the lowest energies of reaction were about 1.1 eV (530%) too low, the measured ones lay between our lowest and typical ones, and one of three orders was wrong. In small molecules all four functionals put such tops about 0.2 eV (15%) under CCSD(T)'s, so their agreement doesn't bound the error. A typical value is also unsure by about 0.2 eV (11 to 27%), from the choice of bonds. In films with a metal, a harder search moved values by up to 0.4 eV (about half their size), and a large molecule's typical ones by far more."], "members": [{"member": "Si–H", "r²SCAN+rVV10": 1.32, "r²SCAN": 1.32, "rev-vdW-DF2": 1.34, "PBE0-D3(BJ)": 1.39}, {"member": "Si–Si", "r²SCAN+rVV10": 0.29, "r²SCAN": 0.29, "rev-vdW-DF2": 0.19, "PBE0-D3(BJ)": 0.37}], "agreement": {"margin": 0.1, "all methods": {"on_each_member's_sign": {"agree": 2, "disagree": 0}, "on_each_pair's_order": {"agree": 1, "disagree": 0}}, "r²SCAN against r²SCAN+rVV10": {"on_each_member's_sign": {"agree": 2, "disagree": 0}, "on_each_pair's_order": {"agree": 1, "disagree": 0}, "mean_difference": 0.0, "mean_absolute_difference_as_percent_of_the_mean_size": 0.0, "mean_absolute_difference_in_changes_between_members_as_percent_of_their_mean_size": 0.0}, "rev-vdW-DF2 against r²SCAN+rVV10": {"on_each_member's_sign": {"agree": 2, "disagree": 0}, "on_each_pair's_order": {"agree": 1, "disagree": 0}, "mean_difference": -0.04, "mean_absolute_difference_as_percent_of_the_mean_size": 7.5, "mean_absolute_difference_in_changes_between_members_as_percent_of_their_mean_size": 11.7}, "PBE0-D3(BJ) against r²SCAN+rVV10": {"on_each_member's_sign": {"agree": 2, "disagree": 0}, "on_each_pair's_order": {"agree": 1, "disagree": 0}, "mean_difference": 0.075, "mean_absolute_difference_as_percent_of_the_mean_size": 9.3, "mean_absolute_difference_in_changes_between_members_as_percent_of_their_mean_size": 1.0}}}, {"quantity": "the lowest energy of reaction, in eV", "methods_and_checks": ["Plane-wave PAW DFT in VASP 6.6.1, at Γ, in periodic amorphous cells with no surface, which a learned potential quenched or annealed and DFT relaxed. The learned potential PET-MAD searched the bonds, and r²SCAN+rVV10 repeated a few. The other methods are single points at its structures. A molecule H–Y splits across a bond M–X, to give M–Y and X–H. It reacts, with no second one to help it, and energies have no zero-point term. A top is a path's highest saddle, and its barrier counts from the lowest minimum found before it, inside the film. A lowest value is among the few bonds that DFT repeated, and a typical one is a mean over about three near the potential's median. Energies over the free gas include the strain of making room in a cell of fixed volume, which a surface would spare, and which can outweigh the bonds' own energies in a dense film or for a large molecule. At a metal, Y usually ends among several cations, of which M is only one and needn't be the nearest, so a film's different bonds can give much the same products. In a silicate X may have no second Si, so that the reaction there cuts no bridge between two Si. These reactions missed our thin check against measurements: the lowest energies of reaction were about 1.1 eV (530%) too low, the measured ones lay between our lowest and typical ones, and one of three orders was wrong. In small molecules all four functionals put such tops about 0.2 eV (15%) under CCSD(T)'s, so their agreement doesn't bound the error. A typical value is also unsure by about 0.2 eV (11 to 27%), from the choice of bonds. In films with a metal, a harder search moved values by up to 0.4 eV (about half their size), and a large molecule's typical ones by far more."], "members": [{"member": "Si–H", "r²SCAN+rVV10": -1.16, "r²SCAN": -1.12, "rev-vdW-DF2": -1.1, "PBE0-D3(BJ)": -0.94}, {"member": "Si–Si", "r²SCAN+rVV10": -2.29, "r²SCAN": -2.18, "rev-vdW-DF2": -2.05, "PBE0-D3(BJ)": -2.19}], "agreement": {"margin": 0.1, "all methods": {"on_each_member's_sign": {"agree": 2, "disagree": 0}, "on_each_pair's_order": {"agree": 1, "disagree": 0}}, "r²SCAN against r²SCAN+rVV10": {"on_each_member's_sign": {"agree": 2, "disagree": 0}, "on_each_pair's_order": {"agree": 1, "disagree": 0}, "mean_difference": 0.075, "mean_absolute_difference_as_percent_of_the_mean_size": 4.3, "mean_absolute_difference_in_changes_between_members_as_percent_of_their_mean_size": 6.2}, "rev-vdW-DF2 against r²SCAN+rVV10": {"on_each_member's_sign": {"agree": 2, "disagree": 0}, "on_each_pair's_order": {"agree": 1, "disagree": 0}, "mean_difference": 0.15, "mean_absolute_difference_as_percent_of_the_mean_size": 8.7, "mean_absolute_difference_in_changes_between_members_as_percent_of_their_mean_size": 15.9}, "PBE0-D3(BJ) against r²SCAN+rVV10": {"on_each_member's_sign": {"agree": 2, "disagree": 0}, "on_each_pair's_order": {"agree": 1, "disagree": 0}, "mean_difference": 0.16, "mean_absolute_difference_as_percent_of_the_mean_size": 9.3, "mean_absolute_difference_in_changes_between_members_as_percent_of_their_mean_size": 10.6}}}, {"quantity": "a typical top over the free gas, in eV", "methods_and_checks": ["Plane-wave PAW DFT in VASP 6.6.1, at Γ, in periodic amorphous cells with no surface, which a learned potential quenched or annealed and DFT relaxed. The learned potential PET-MAD searched the bonds, and r²SCAN+rVV10 repeated a few. The other methods are single points at its structures. A molecule H–Y splits across a bond M–X, to give M–Y and X–H. It reacts, with no second one to help it, and energies have no zero-point term. A top is a path's highest saddle, and its barrier counts from the lowest minimum found before it, inside the film. A lowest value is among the few bonds that DFT repeated, and a typical one is a mean over about three near the potential's median. Energies over the free gas include the strain of making room in a cell of fixed volume, which a surface would spare, and which can outweigh the bonds' own energies in a dense film or for a large molecule. At a metal, Y usually ends among several cations, of which M is only one and needn't be the nearest, so a film's different bonds can give much the same products. In a silicate X may have no second Si, so that the reaction there cuts no bridge between two Si. These reactions missed our thin check against measurements: the lowest energies of reaction were about 1.1 eV (530%) too low, the measured ones lay between our lowest and typical ones, and one of three orders was wrong. In small molecules all four functionals put such tops about 0.2 eV (15%) under CCSD(T)'s, so their agreement doesn't bound the error. A typical value is also unsure by about 0.2 eV (11 to 27%), from the choice of bonds. In films with a metal, a harder search moved values by up to 0.4 eV (about half their size), and a large molecule's typical ones by far more."], "members": [{"member": "Si–H", "note": "It's over 3 bonds.", "r²SCAN+rVV10": 1.26, "r²SCAN": 1.41, "rev-vdW-DF2": 1.21, "PBE0-D3(BJ)": 1.43}, {"member": "Si–Si", "note": "It's over 2 bonds. The potential found a path of this reaction's own at only 14 of 24 random bonds.", "r²SCAN+rVV10": 1.44, "r²SCAN": 1.6, "rev-vdW-DF2": 1.31, "PBE0-D3(BJ)": 1.63}], "agreement": {"margin": 0.1, "all methods": {"on_each_member's_sign": {"agree": 2, "disagree": 0}, "on_each_pair's_order": {"agree": 0, "disagree": 0, "too_close_to_tell": 1}}, "r²SCAN against r²SCAN+rVV10": {"on_each_member's_sign": {"agree": 2, "disagree": 0}, "on_each_pair's_order": {"agree": 1, "disagree": 0}, "mean_difference": 0.155, "mean_absolute_difference_as_percent_of_the_mean_size": 11.5, "mean_absolute_difference_in_changes_between_members_as_percent_of_their_mean_size": 5.6}, "rev-vdW-DF2 against r²SCAN+rVV10": {"on_each_member's_sign": {"agree": 2, "disagree": 0}, "on_each_pair's_order": {"agree": 0, "disagree": 0, "too_close_to_tell": 1}, "mean_difference": -0.09, "mean_absolute_difference_as_percent_of_the_mean_size": 6.7, "mean_absolute_difference_in_changes_between_members_as_percent_of_their_mean_size": 44.4}, "PBE0-D3(BJ) against r²SCAN+rVV10": {"on_each_member's_sign": {"agree": 2, "disagree": 0}, "on_each_pair's_order": {"agree": 1, "disagree": 0}, "mean_absolute_difference_as_percent_of_the_mean_size": 13.3, "mean_absolute_difference_in_changes_between_members_as_percent_of_their_mean_size": 11.1}}}, {"quantity": "a typical barrier, in eV", "methods_and_checks": ["Plane-wave PAW DFT in VASP 6.6.1, at Γ, in periodic amorphous cells with no surface, which a learned potential quenched or annealed and DFT relaxed. The learned potential PET-MAD searched the bonds, and r²SCAN+rVV10 repeated a few. The other methods are single points at its structures. A molecule H–Y splits across a bond M–X, to give M–Y and X–H. It reacts, with no second one to help it, and energies have no zero-point term. A top is a path's highest saddle, and its barrier counts from the lowest minimum found before it, inside the film. A lowest value is among the few bonds that DFT repeated, and a typical one is a mean over about three near the potential's median. Energies over the free gas include the strain of making room in a cell of fixed volume, which a surface would spare, and which can outweigh the bonds' own energies in a dense film or for a large molecule. At a metal, Y usually ends among several cations, of which M is only one and needn't be the nearest, so a film's different bonds can give much the same products. In a silicate X may have no second Si, so that the reaction there cuts no bridge between two Si. These reactions missed our thin check against measurements: the lowest energies of reaction were about 1.1 eV (530%) too low, the measured ones lay between our lowest and typical ones, and one of three orders was wrong. In small molecules all four functionals put such tops about 0.2 eV (15%) under CCSD(T)'s, so their agreement doesn't bound the error. A typical value is also unsure by about 0.2 eV (11 to 27%), from the choice of bonds. In films with a metal, a harder search moved values by up to 0.4 eV (about half their size), and a large molecule's typical ones by far more."], "members": [{"member": "Si–H", "note": "It's over 3 bonds.", "r²SCAN+rVV10": 1.39, "r²SCAN": 1.39, "rev-vdW-DF2": 1.29, "PBE0-D3(BJ)": 1.48}, {"member": "Si–Si", "note": "It's over 2 bonds. The potential found a path of this reaction's own at only 14 of 24 random bonds.", "r²SCAN+rVV10": 0.68, "r²SCAN": 0.68, "rev-vdW-DF2": 0.53, "PBE0-D3(BJ)": 0.81}], "agreement": {"margin": 0.1, "all methods": {"on_each_member's_sign": {"agree": 2, "disagree": 0}, "on_each_pair's_order": {"agree": 1, "disagree": 0}}, "r²SCAN against r²SCAN+rVV10": {"on_each_member's_sign": {"agree": 2, "disagree": 0}, "on_each_pair's_order": {"agree": 1, "disagree": 0}, "mean_difference": 0.0, "mean_absolute_difference_as_percent_of_the_mean_size": 0.0, "mean_absolute_difference_in_changes_between_members_as_percent_of_their_mean_size": 0.0}, "rev-vdW-DF2 against r²SCAN+rVV10": {"on_each_member's_sign": {"agree": 2, "disagree": 0}, "on_each_pair's_order": {"agree": 1, "disagree": 0}, "mean_difference": -0.125, "mean_absolute_difference_as_percent_of_the_mean_size": 12.1, "mean_absolute_difference_in_changes_between_members_as_percent_of_their_mean_size": 7.0}, "PBE0-D3(BJ) against r²SCAN+rVV10": {"on_each_member's_sign": {"agree": 2, "disagree": 0}, "on_each_pair's_order": {"agree": 1, "disagree": 0}, "mean_difference": 0.11, "mean_absolute_difference_as_percent_of_the_mean_size": 10.6, "mean_absolute_difference_in_changes_between_members_as_percent_of_their_mean_size": 5.6}}}, {"quantity": "a typical energy of reaction, in eV", "methods_and_checks": ["Plane-wave PAW DFT in VASP 6.6.1, at Γ, in periodic amorphous cells with no surface, which a learned potential quenched or annealed and DFT relaxed. The learned potential PET-MAD searched the bonds, and r²SCAN+rVV10 repeated a few. The other methods are single points at its structures. A molecule H–Y splits across a bond M–X, to give M–Y and X–H. It reacts, with no second one to help it, and energies have no zero-point term. A top is a path's highest saddle, and its barrier counts from the lowest minimum found before it, inside the film. A lowest value is among the few bonds that DFT repeated, and a typical one is a mean over about three near the potential's median. Energies over the free gas include the strain of making room in a cell of fixed volume, which a surface would spare, and which can outweigh the bonds' own energies in a dense film or for a large molecule. At a metal, Y usually ends among several cations, of which M is only one and needn't be the nearest, so a film's different bonds can give much the same products. In a silicate X may have no second Si, so that the reaction there cuts no bridge between two Si. These reactions missed our thin check against measurements: the lowest energies of reaction were about 1.1 eV (530%) too low, the measured ones lay between our lowest and typical ones, and one of three orders was wrong. In small molecules all four functionals put such tops about 0.2 eV (15%) under CCSD(T)'s, so their agreement doesn't bound the error. A typical value is also unsure by about 0.2 eV (11 to 27%), from the choice of bonds. In films with a metal, a harder search moved values by up to 0.4 eV (about half their size), and a large molecule's typical ones by far more."], "members": [{"member": "Si–H", "note": "It's over 3 bonds.", "r²SCAN+rVV10": -1.0, "r²SCAN": -0.96, "rev-vdW-DF2": -0.92, "PBE0-D3(BJ)": -0.78}, {"member": "Si–Si", "note": "It's over 2 bonds. The potential found a path of this reaction's own at only 14 of 24 random bonds.", "r²SCAN": -0.03, "rev-vdW-DF2": -0.15, "PBE0-D3(BJ)": -0.03}]}]}